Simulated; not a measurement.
{"formula": "Li3Ca2PaSe6", "space_group": "C2/m", "property": "electric field gradients and quadrupole couplings", "method": {"name": "r²SCAN", "program": "dft", "known_error": "In our tests on 74 crystals, 83 quadrupole couplings of various elements lay typically 10% from the measured ones, and within 25% four times in five, though small ones can be far off."}, "notes": ["The gradients are for atoms at rest. Vzz is the tensor's principal value of largest size. A coupling is the size of eQVzz/h, for the isotope's tabulated quadrupole moment Q (Stone, IAEA, INDC(NDS)-0833, 2021). A site's number counts its element's sites in the structure's order. The gradients are calculated with harder PAW data than usual, which can change the gradients at elements other than Pa by about a tenth.", "Spin–orbit coupling is left out, which can move the gradients at and beside Pa. In our tests it moved some heavy elements' by next to nothing, and Bi's in Bi₂Se₃ by over half.", "The remaining notes are on the crystal's structure and ground state.", "Few compounds of Pa have been made, so a missing competing phase is likelier than usual.", "The gap in r²SCAN is typically 20 to 30% too narrow, by our tests.", "With spin–orbit coupling a gap in r²SCAN is usually too narrow, so it needn't be nearer the real one than the gap without."], "structure": {"cell": {"a": 7.121, "b": 12.389, "c": 6.872, "beta": 109.95}, "sites": [["Li", "2a", 0, 0, 0], ["Li", "4g", 0, 0.3446, 0], ["Ca", "4h", 0, 0.168, 0.5], ["Pa", "2d", 0, 0.5, 0.5], ["Se", "4i", 0.2627, 0, 0.7477], ["Se", "8j", 0.2413, 0.342, 0.7542]], "relaxed_in": "r²SCAN", "starting_structure": "a calculated one from the Alexandria database"}, "values": {"sites": {"Li1": {"Vzz_1e21_V_per_m2": 0.055, "asymmetry": 0.14, "isotope": "7Li", "quadrupole_coupling_size_MHz": 0.054, "highest_NQR_line_MHz": 0.027}, "Li2": {"Vzz_1e21_V_per_m2": -0.038, "asymmetry": 0.1, "isotope": "7Li", "quadrupole_coupling_size_MHz": 0.037, "highest_NQR_line_MHz": 0.019}, "Ca": {"Vzz_1e21_V_per_m2": 0.49, "asymmetry": 0.45, "isotope": "43Ca", "quadrupole_coupling_size_MHz": 0.481, "highest_NQR_line_MHz": 0.101}, "Pa": {"Vzz_1e21_V_per_m2": -1.39, "asymmetry": 0.34, "Vzz_axis": "at 27° to its shortest bond (to Se)"}, "Se1": {"Vzz_1e21_V_per_m2": 1.4, "asymmetry": 0.35}, "Se2": {"Vzz_1e21_V_per_m2": 0.95, "asymmetry": 0.4}}}, "ground_state": {"method": "r²SCAN", "program": "dft", "energy_above_hull_meV_per_atom": 0, "magnetic_order": "none"}, "run_times": {"this_property": ["r²SCAN single point with electric field gradients (12 atoms, 135 k-points, 800 eV cutoff): 2.3 min on 4 vCPUs (Intel Xeon)."]}}